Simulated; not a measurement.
{"formula": "LaRuGeF", "space_group": "P4/nmm", "property": "electric field gradients and quadrupole couplings", "method": {"name": "r²SCAN", "program": "dft", "known_error": "In our tests on 74 crystals, 83 quadrupole couplings of various elements lay typically 10% from the measured ones, and within 25% four times in five, though small ones can be far off."}, "notes": ["The gradients are for atoms at rest. Vzz is the tensor's principal value of largest size. A coupling is the size of eQVzz/h, for the isotope's tabulated quadrupole moment Q (Stone, IAEA, INDC(NDS)-0833, 2021)."], "caution": "Some of these results are doubtful; see the notes after them.", "structure": {"origin_choice": 2, "cell": {"a": 4.28, "c": 7.932}, "sites": [["La", "2c", 0.25, 0.25, 0.3135], ["Ru", "2a", 0.75, 0.25, 0], ["Ge", "2c", 0.25, 0.25, 0.8527], ["F", "2b", 0.75, 0.25, 0.5]], "relaxed_in": "r²SCAN", "starting_structure": "a calculated one from the Alexandria database"}, "values": {"sites": {"La": {"Vzz_1e21_V_per_m2": -2.33, "asymmetry": 0.0, "Vzz_axis": "along c", "isotope": "139La", "quadrupole_coupling_size_MHz": 11.6, "highest_NQR_line_MHz": 2.49}, "Ru": {"Vzz_1e21_V_per_m2": 7.99, "asymmetry": 0.0, "isotope": "101Ru", "quadrupole_coupling_size_MHz": 88.9, "highest_NQR_line_MHz": 26.7}, "Ge": {"Vzz_1e21_V_per_m2": 1.21, "asymmetry": 0.0, "isotope": "73Ge", "quadrupole_coupling_size_MHz": 5.75, "highest_NQR_line_MHz": 0.958}, "F": {"Vzz_1e21_V_per_m2": -0.16, "asymmetry": 0.0}}}, "ground_state": {"method": "r²SCAN", "program": "dft", "energy_above_hull_meV_per_atom": 28, "magnetic_order": "none"}, "notes_on_the_results": {"notes": ["At Ru, Ge and F, a coarser mesh of k-points may change the gradient by up to a quarter, or by 0.04 × 10²¹ V/m² where it is small."]}, "run_times": {"this_property": ["r²SCAN single point with electric field gradients (8 atoms, 2,744 k-points): 17 s on 16 vCPUs (AMD EPYC).", "r²SCAN single point with electric field gradients (8 atoms, 1,280 k-points): 32 s on 4 vCPUs (AMD EPYC).", "Together these used 6.7 vCPU-minutes."]}}